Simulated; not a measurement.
{"formula": "CaCuSn4", "space_group": "Cmcm", "property": "electric field gradients and quadrupole couplings", "method": {"name": "r²SCAN", "program": "dft", "known_error": "In our tests on 74 crystals, 83 quadrupole couplings of various elements lay typically 10% from the measured ones, and within 25% four times in five, though small ones can be far off."}, "notes": ["Spin–orbit coupling is left out, which can move the gradients at and beside Sn. In our tests it moved some heavy elements' by next to nothing, and Bi's in Bi₂Se₃ by over half.", "The remaining notes are on the crystal's structure and ground state.", "r²SCAN puts grey tin, the reference for Sn, about 0.1 eV per atom too far below white tin, the metal (against the real difference in Mehl et al., arXiv:2010.07168). So a metal's formation energy can be about 0.1 eV too high for each Sn atom, as our fit to measured intermetallics also finds, with a wide scatter. That changes its energy above the hull only where elemental Sn is a competing phase."], "caution": "Some of these results are doubtful; see the notes after them.", "structure": {"cell": {"a": 4.284, "b": 21.641, "c": 6.486}, "sites": [["Ca", "4c", 0, 0.4014, 0.25], ["Cu", "4c", 0, 0.6944, 0.25], ["Sn", "4a", 0, 0, 0], ["Sn", "4c", 0, 0.5727, 0.25], ["Sn", "8f", 0, 0.1973, 0.5034]], "relaxed_in": "r²SCAN", "starting_structure": "a calculated one from the Alexandria database"}, "values": {"sites": null}, "ground_state": {"method": "r²SCAN", "program": "dft", "energy_above_hull_meV_per_atom": 86, "magnetic_order": "none"}, "notes_on_the_results": {"notes": ["The gradients are for atoms at rest. Vzz is the tensor's principal value of largest size, in 10²¹ V/m², and η its asymmetry. C_Q is the size of eQVzz/h, for ⁶³Cu, which has spin 3/2 and Q = −220 mb (Stone, IAEA, INDC(NDS)-0833, 2021). A site's number counts its element's sites in the structure's order. None is given as a value, since a gradient at Cu didn't settle.", "The gradient at Cu didn't settle, since its Vzz of about −0.22 changes by 0.08 on a coarser mesh of k-points.", "Vzz at other sites: Ca +1.04, Sn1 +12.2 (with η = 0.91, so of unsure sign), Sn2 +15.5, Sn3 +6.27 (with η = 0.99, so of unsure sign).", "At another element's site that isn't called unsure, a coarser mesh of k-points may change the gradient by up to a quarter, or by 0.04 × 10²¹ V/m² where it is small."]}, "run_times": {"this_property": ["r²SCAN single point with electric field gradients, 2 runs (12 atoms): 9 s (336 k-points) and 22 s (630 k-points) on 16 vCPUs (AMD EPYC)."]}}